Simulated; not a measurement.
{"formula": "IrCu4Zn4", "space_group": "I4/mmm", "property": "orbital make-up of the electronic states", "method": {"name": "r²SCAN, with Löwdin's projections of the states", "program": "our DFT code", "known_error": "In our tests on 61 crystals, our DFT code and VASP agreed within 0.05 eV on a centre and 1 point on a share nine times in ten, but another choice of orbitals often changes a share by 10 to 60% of itself, and typically moves a centre by 0.1 eV, or by 0.3 for an early metal's d and 0.7 for a metal's p."}, "notes": ["Our DFT code projects the states on free atoms' orbitals, made orthogonal by Löwdin's method, and our own script averages over energy, so counts and shares are approximate.", "A shell's centre is the mean energy of the middle 80% of its filled states, over all its element's atoms, and its marks are the means around their 10% and 90% points. Its count includes its share of the bonds, so a formally empty shell has one too.", "In our tests against measurement (in arXiv:1505.05245 and arXiv:2007.11150), r²SCAN put the d states of Zn and Cd 1.6 to 3.2 eV too high.", "Energies are from the Fermi level, and states are counted down to −12 eV, or −17 for Zn 3d. A shell may have gaps between its marks, so its centre is a mean and needn't be a level. Weight in a distant band can pull a mark far out, and the centre too.", "Densities of states are of both spins, and are converged to about 5%, except beside narrow peaks and in dips. Those at the Fermi level are averaged over about 0.1 eV, so beside a steep edge they take in its tail.", "These states are calculated without spin–orbit coupling, which would split Ir 5d."], "caution": "Some of these results are doubtful; see the notes after them.", "values": {"filled_shells": {"Ir 5d": {"electrons_per_atom": 8.6, "centre_eV": -2.77, "lower_mark_eV": -5.8, "upper_mark_eV": -1.0}, "Cu 3d": {"electrons_per_atom": 9.8, "centre_eV": -3.35, "lower_mark_eV": -4.6, "upper_mark_eV": -2.2}, "Zn 3d": {"electrons_per_atom": 10.0, "centre_eV": -7.85, "lower_mark_eV": -8.3, "upper_mark_eV": -7.1}}, "states_at_the_fermi_level_per_eV_per_atom": 0.33, "mean_states_per_eV_per_atom_in_ranges_from_the_fermi_level": {"−1.5 to 0 eV": 0.31, "−0.3 to 0 eV": 0.3, "0 to 0.3 eV": 0.36, "0 to 1.5 eV": 0.3}, "shares_at_the_fermi_level_percent": {"Ir 5d": 23, "Cu 3d": 11, "Zn 3d": 1, "the rest": 64}, "states_at_the_fermi_level_per_eV_per_atom_of_its_element": {"Ir 5d": 0.69, "Cu 3d": 0.086, "Zn 3d": 0.01}}, "structure": {"cell": {"a": 7.797, "c": 3.75}, "sites": [["Ir", "2a", 0, 0, 0], ["Cu", "8i", 0.3398, 0, 0], ["Zn", "8h", 0.3325, 0.3325, 0]], "relaxed_in": "r²SCAN", "starting_structure": "a calculated one from the Alexandria database"}, "ground_state": {"method": "r²SCAN", "program": "our DFT code", "energy_above_hull_meV_per_atom": 57, "magnetic_order": "none"}, "notes_on_the_results": {"notes": ["Within 1.5 eV of the Fermi level the density of states, per eV and atom and averaged over about 0.1 eV, is highest (0.57) at the lower end of that range. Within 1.5 eV of the Fermi level it is lowest (0.23) at −0.60 eV.", "The rest of the states lies in shells that aren't named, such as most elements' outer s, or in no orbital, as between the atoms. At the Fermi level it is so large that the named shells are a poor description. Most metals' empty p shells aren't projected on, so their neighbours' counts and shares take in part of that weight."]}, "run_times": {"this_property": ["Our DFT code, r²SCAN single point with density of states (9 atoms, 11×11×11 k-mesh, 19×19×19 k-mesh for the density of states): 32 s on 16 vCPUs (AMD EPYC)."]}}